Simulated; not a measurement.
{"formula": "Cs2AcIO6", "space_group": "R-3m", "property": "Bader charges", "method": {"name": "r²SCAN, with Bader's analysis of the density", "program": "our DFT code", "known_error": "In our tests on over 100 crystals, our DFT code's and VASP's mean charges of an element differed by 0.01 e in the median, and by about 0.3 e at most, in perchlorates, where our DFT code's match a calculation with all the electrons."}, "notes": ["Sites are numbered by element in the order of the structure's list, and are given only where an element's atoms differ by 0.05 e or more.", "A Bader charge is not an oxidation state: in a salt it's usually smaller, and in an alloy it also counts how the atoms share the space.", "Our own script averages the atoms' charges, and gives any maximum of the density on a bond between two like atoms of a non-metal or metalloid to those atoms.", "The values leave out spin–orbit coupling.", "The remaining notes are on the crystal's structure and ground state.", "The gap in r²SCAN is typically 20 to 30% too narrow, by our tests."], "caution": "The crystal's structure or ground state is in some doubt; see the notes after the results.", "values": {"mean_charges_e": {"Cs": 0.87, "Ac": 2.3, "I": 3.61, "O": -1.27}, "charges_of_unlike_sites_e": {"I1": 3.66, "I2": 3.55}, "mean_basin_volumes_Å3": {"Cs": 33.5, "Ac": 22.9, "I": 8.5, "O": 16.0}}, "structure": {"cell": {"a": 6.579, "c": 31.125}, "sites": [["Cs", "6c", 0, 0, 0.1323], ["Cs", "6c", 0, 0, 0.2641], ["Ac", "6c", 0, 0, 0.3962], ["I", "3a", 0, 0, 0], ["I", "3b", 0, 0, 0.5], ["O", "18h", 0.1328, 0.8672, 0.4632], ["O", "18h", 0.136, 0.864, 0.0348]], "relaxed_in": "r²SCAN", "starting_structure": "a calculated one from the Alexandria database"}, "ground_state": {"method": "r²SCAN", "program": "our DFT code", "energy_above_hull_meV_per_atom": 28, "magnetic_order": "none"}, "notes_on_the_results": {"notes": ["The remaining notes are on the crystal's structure and ground state.", "The crystal lies 28 meV per atom above another structure of this formula, one from our own calculations in space group Fm-3m."]}, "run_times": {"this_property": ["Our DFT code, r²SCAN single point with Bader charges (20 atoms, 108 k-points): 1.8 min on 4 vCPUs (Intel Xeon)."]}}